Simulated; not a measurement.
{"formula": "YCo2Al", "space_group": "Pmma", "property": "orbital make-up of the electronic states", "method": {"name": "r²SCAN, with Löwdin's projections of the states", "program": "our DFT code", "known_error": "In our tests on 61 crystals, our DFT code and VASP agreed within 0.05 eV on a centre and 1 point on a share nine times in ten, but another choice of orbitals often changes a share by 10 to 60% of itself, and typically moves a centre by 0.1 eV, or by 0.3 for an early metal's d and 0.7 for a metal's p."}, "notes": ["Our DFT code projects the states on free atoms' orbitals, made orthogonal by Löwdin's method, and our own script averages over energy, so counts and shares are approximate.", "A shell's centre is the mean energy of the middle 80% of its filled states, over all its element's atoms, and its marks are the means around their 10% and 90% points. Its count includes its share of the bonds, so a formally empty shell has one too.", "Energies are from the Fermi level, and states are counted down to −12 eV, or −17 for Y 4d and Al 3p. A shell may have gaps between its marks, so its centre is a mean and needn't be a level. Weight in a distant band can pull a mark far out, and the centre too.", "Densities of states are of both spins, and are converged to about 5%, except beside narrow peaks and in dips. Those at the Fermi level are averaged over about 0.1 eV, so beside a steep edge they take in its tail.", "The rest of the states lies in shells that aren't named, such as most elements' outer s, or in no orbital, as between the atoms. Most metals' empty p shells aren't projected on, so their neighbours' counts and shares take in part of that weight.", "The d shell of Y is wide enough to take in part of the neighbours' states, so its weight in the filled states and at the Fermi level can be too high.", "The remaining notes are on the crystal's structure and ground state.", "r²SCAN puts the magnetic metals Cr, Fe and Co too low in energy beside many of their compounds, so one that has been made can seem unstable, most of all where that element is among its competing phases.", "r²SCAN can give a metal moments that are too large, or that the real one lacks, and can choose the wrong order."], "caution": "The crystal's structure or ground state is in some doubt; see the notes after the results.", "values": {"filled_shells": {"Y 4d": {"electrons_per_atom": 2.3, "centre_eV": -2.42, "lower_mark_eV": -5.4, "upper_mark_eV": -0.4}, "Co 3d": {"electrons_per_atom": 7.7, "centre_eV": -2.82, "lower_mark_eV": -4.6, "upper_mark_eV": -1.1}, "Al 3p": {"electrons_per_atom": 2.4, "centre_eV": -2.72, "lower_mark_eV": -5.6, "upper_mark_eV": -0.7}}, "states_at_the_fermi_level_per_eV_per_atom": 0.64, "mean_states_per_eV_per_atom_in_ranges_from_the_fermi_level": {"−1.5 to 0 eV": 0.66, "−0.3 to 0 eV": 0.55, "0 to 0.3 eV": 0.81, "0 to 1.5 eV": 0.92}, "shares_at_the_fermi_level_percent": {"Co 3d": 59, "Y 4d": 22, "Al 3p": 10, "the rest": 9}, "states_at_the_fermi_level_per_eV_per_atom_of_its_element": {"Y 4d": 0.57, "Co 3d": 0.75, "Al 3p": 0.25}}, "structure": {"cell": {"a": 4.895, "b": 3.965, "c": 6.904}, "sites": [["Y", "2e", 0.25, 0, 0.3111], ["Co", "2b", 0, 0.5, 0], ["Co", "2e", 0.25, 0, 0.9019], ["Al", "2f", 0.25, 0.5, 0.6665]], "relaxed_in": "r²SCAN", "starting_structure": "a calculated one from the Alexandria database"}, "ground_state": {"method": "r²SCAN", "program": "our DFT code", "energy_above_hull_meV_per_atom": 32, "magnetic_order": "ferromagnetic", "kind_of_order_is_decided_in_this_method": false}, "notes_on_the_results": {"notes": ["Within 1.5 eV of the Fermi level the density of states, per eV and atom and averaged over about 0.1 eV, is highest (1.33) at +0.50 eV. Within 1.5 eV of the Fermi level it is lowest (0.52) at −0.25 eV.", "The remaining notes are on the crystal's structure and ground state.", "The magnetic order is undecided, since the lowest states are too close to rank with confidence."]}, "run_times": {"this_property": ["Our DFT code, r²SCAN single point with density of states (8 atoms, 315 k-points, 2,380-point k-mesh for the density of states, spin-polarised): 39 s on 16 vCPUs (AMD EPYC)."]}}